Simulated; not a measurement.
{"formula": "NaTlCd2Br6", "space_group": "C2/c", "property": "electric field gradients and quadrupole couplings", "method": {"name": "r²SCAN+rVV10", "program": "dft", "known_error": "In our tests on 74 crystals, 83 quadrupole couplings of various elements lay typically 10% from the measured ones, and within 25% four times in five, though small ones can be far off."}, "notes": ["The gradients are for atoms at rest. Vzz is the tensor's principal value of largest size. A coupling is the size of eQVzz/h, for the isotope's tabulated quadrupole moment Q (Stone, IAEA, INDC(NDS)-0833, 2021). A site's number counts its element's sites in the structure's order.", "Spin–orbit coupling is left out, which can move the gradients at and beside Tl. In our tests it moved some heavy elements' by next to nothing, and Bi's in Bi₂Se₃ by over half.", "We haven't compared a gradient at Tl with measurement, so the known error doesn't cover it.", "The remaining notes are on the crystal's structure and ground state.", "Without spin–orbit coupling, the gap in r²SCAN+rVV10 of a halide of Tl or Pb is typically about 10% too narrow."], "caution": "Some of these results are doubtful; see the notes after them.", "structure": {"cell": {"a": 13.919, "b": 13.588, "c": 7.355, "beta": 97.29}, "sites": [["Na", "4e", 0, 0.2259, 0.25], ["Tl", "4e", 0, 0.5872, 0.25], ["Cd", "8f", 0.1881, 0.0917, 0.7869], ["Br", "8f", 0.1197, 0.2388, 0.597], ["Br", "8f", 0.1254, 0.3915, 0.1517], ["Br", "8f", 0.1305, 0.0751, 0.1173]], "relaxed_in": "r²SCAN+rVV10", "starting_structure": "a calculated one from the Alexandria database"}, "values": {"sites": {"Na": {"Vzz_1e21_V_per_m2": -0.58, "asymmetry": 0.03, "isotope": "23Na", "quadrupole_coupling_size_MHz": 1.45, "highest_NQR_line_MHz": 0.725}, "Tl": {"Vzz_1e21_V_per_m2": -4.88, "asymmetry": 0.7}, "Cd": {"Vzz_1e21_V_per_m2": 5.18, "asymmetry": 0.87}, "Br1": {"Vzz_1e21_V_per_m2": 26.5, "asymmetry": 0.29, "Vzz_axis": "towards a neighbouring Cd", "isotope": "79Br", "quadrupole_coupling_size_MHz": 198, "highest_NQR_line_MHz": 100}, "Br2": {"Vzz_1e21_V_per_m2": 22.5, "asymmetry": 0.09, "Vzz_axis": "towards a neighbouring Cd", "isotope": "79Br", "quadrupole_coupling_size_MHz": 168, "highest_NQR_line_MHz": 84.1}, "Br3": {"Vzz_1e21_V_per_m2": -23.7, "asymmetry": 0.74, "Vzz_axis": "at 88° to its shortest bond (to Cd)", "isotope": "79Br", "quadrupole_coupling_size_MHz": 177, "highest_NQR_line_MHz": 96.3}}}, "ground_state": {"method": "r²SCAN+rVV10", "program": "dft", "energy_above_hull_meV_per_atom": 99, "magnetic_order": "none"}, "notes_on_the_results": {"notes": ["By Löwdin's projections, Br1's p orbital along the axis of Vzz holds 1.75 electrons, and the two across it 1.93 each on average; Br2's p orbital along the axis of Vzz holds 1.77 electrons, and the two across it 1.90 each on average; Br3's p orbital along the axis of Vzz holds 1.98 electrons, and the two across it 1.83 each on average. These counts move charge from anions to cations, so they compare only between sites with like neighbours, and to about 0.03 electron. In our tests an imbalance of under 0.2 electron followed the gradient poorly.", "Where the asymmetry is near 1, Vzz's sign and axis say little."]}, "run_times": {"this_property": ["r²SCAN+rVV10 single point with electric field gradients (20 atoms, 75 k-points): 41 s on 16 vCPUs (Intel Xeon).", "r²SCAN+rVV10 single point (20 atoms, 75 k-points): 24 s on 16 vCPUs (Intel Xeon).", "Together these used 17 vCPU-minutes."]}}